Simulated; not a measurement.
{"formula": "Sr2GaAlS5", "space_group": "Cmc2_1", "property": "band gap under pressure", "method": {"name": "r²SCAN, from cells of slightly less and more volume with the shape and atoms relaxed, at 0 K", "program": "dft", "known_error": "In our tests of r²SCAN on nine mostly stiff crystals without moments, the gap's dE/d ln V was on average 1.0 eV from the measured one and its dE/dP 7 meV per GPa, though a soft crystal's error per GPa can be many times that."}, "notes": ["The remaining notes are on the crystal's structure and ground state.", "The gap in r²SCAN is typically 20 to 30% too narrow, by our tests."], "caution": "Some of these results are doubtful; see the notes after them.", "values": {"gap_slope_with_pressure_meV_per_GPa": -9.2, "gap_slope_with_log_volume_eV": 0.48, "least_direct_gap_slope_with_log_volume_eV": 0.56, "hydrostatic_bulk_modulus_GPa": 51.4}, "structure": {"cell": {"a": 3.729, "b": 17.856, "c": 12.011}, "sites": [["Sr", "4a", 0, 0.1155, 0], ["Sr", "4a", 0, 0.1249, 0.3768], ["Ga", "4a", 0, 0.4378, 0.232], ["Al", "4a", 0, 0.2247, 0.6558], ["S", "4a", 0, 0.045, 0.6249], ["S", "4a", 0, 0.2848, 0.0244], ["S", "4a", 0, 0.3125, 0.2875], ["S", "4a", 0, 0.3494, 0.6849], ["S", "4a", 0, 0.4955, 0.3961]], "relaxed_in": "r²SCAN", "starting_structure": "a calculated one from the Alexandria database"}, "ground_state": {"method": "r²SCAN", "program": "dft", "energy_above_hull_meV_per_atom": 82, "band_gap_eV": 2.5, "magnetic_order": "none"}, "notes_on_the_results": {"notes": ["With 2% less and more volume (steps of 0.02 in ln V), and the shape and atoms relaxed, the pressure changes by +1.07 and −0.99 GPa, which is a bulk modulus of 51.4 GPa. Each 1% of volume changes a by 0.17%, b by 0.55% and c by 0.28%.", "The r²SCAN gap changes by −11 meV when squeezed and by +8 meV when stretched, so dE/d ln V is 0.48 eV and dE/dP is −9.2 meV per GPa.", "The least direct gap changes by −12 meV when squeezed and by +10 meV when stretched, so its dE/d ln V is 0.56 eV and its dE/dP is −10.8 meV per GPa.", "A slope of under 1 eV in the volume is within the method's error, so even its sign is unsure."]}, "run_times": {"this_property": ["r²SCAN relaxation in a fixed cell, 8 runs (18 atoms, 120 k-points): from 25 s (4 steps) to 37 s (6 steps) on 16 vCPUs (AMD EPYC), summing to 3.9 min.", "r²SCAN single point with band energies, 3 runs (18 atoms, 24 k-points, bands at 54 k-points): 9 to 16 s each on 16 vCPUs (AMD EPYC), summing to 34 s.", "Together these used 71 vCPU-minutes."]}}